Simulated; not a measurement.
{"formula": "InTiSnCl6", "space_group": "C2", "property": "electric field gradients and quadrupole couplings", "method": {"name": "r²SCAN+U+rVV10 (U = 1.4 eV on Ti)", "program": "dft", "known_error": "In our tests on 74 crystals, none a known magnet or with a U, 83 quadrupole couplings lay typically 10% from the measured ones, but small ones can be far off, and in four salts with nearly degenerate d orbitals Fe's Mössbauer splittings were mostly 1.6 to 3 times too large."}, "notes": ["The gradients are for atoms at rest. Vzz is the tensor's principal value of largest size. A coupling is the size of eQVzz/h, for the isotope's tabulated quadrupole moment Q (Stone, IAEA, INDC(NDS)-0833, 2021). A site's number counts its element's sites in the structure's order.", "Spin–orbit coupling is left out, which can move the gradients at and beside In and Sn. In our tests it moved some heavy elements' by next to nothing, and Bi's in Bi₂Se₃ by over half.", "The gradients are those of the magnetic state, whose order, uneven filling of the orbitals or slight distortion can give a site a gradient or an asymmetry that the structure's symmetry forbids. Where it makes a site's atoms differ, the largest is given. An NQR line leaves out the hyperfine field of that order, which would split it.", "The remaining notes are on the crystal's structure and ground state.", "In our tests on five chlorides and bromides, the gap in r²SCAN with a U was up to 1.5 eV too narrow.", "r²SCAN+U+rVV10 can choose the wrong magnetic order, or give one to a crystal that really has none.", "A U can give moments to a compound with one d electron that really has none, as it does the metal SrVO₃, and VO₂, whose ions really pair.", "With a U, an order of the d orbitals can distort a crystal far more than it really does."], "caution": "The crystal's structure or ground state is in some doubt; see the notes after the results.", "structure": {"cell": {"a": 7.623, "b": 10.672, "c": 6.252, "beta": 93.62}, "sites": [["In", "2a", 0, 0, 0], ["Ti", "2b", 0, 0.3271, 0.5], ["Sn", "2b", 0, 0.6904, 0.5], ["Cl", "4c", 0.1428, 0.4986, 0.7168], ["Cl", "4c", 0.1827, 0.1721, 0.711], ["Cl", "4c", 0.2109, 0.3206, 0.2379]], "relaxed_in": "r²SCAN+U+rVV10 (U = 1.4 eV on Ti)", "starting_structure": "a calculated one from the Alexandria database"}, "values": {"sites": {"In": {"Vzz_1e21_V_per_m2": -2.24, "asymmetry": 0.28, "isotope": "115In", "quadrupole_coupling_size_MHz": 41.8, "highest_NQR_line_MHz": 6.92}, "Ti": {"Vzz_1e21_V_per_m2": 4.89, "asymmetry": 0.04, "isotope": "49Ti", "quadrupole_coupling_size_MHz": 29.2, "highest_NQR_line_MHz": 6.26}, "Sn": {"Vzz_1e21_V_per_m2": -7.88, "asymmetry": 0.76}, "Cl1": {"Vzz_1e21_V_per_m2": -8.91, "asymmetry": 0.4, "Vzz_axis": "at 90° to its shortest bond (to Ti)", "isotope": "35Cl", "quadrupole_coupling_size_MHz": 17.6, "highest_NQR_line_MHz": 9.03}, "Cl2": {"Vzz_1e21_V_per_m2": -9.39, "asymmetry": 0.09, "Vzz_axis": "at 89° to its shortest bond (to Ti)", "isotope": "35Cl", "quadrupole_coupling_size_MHz": 18.6, "highest_NQR_line_MHz": 9.29}, "Cl3": {"Vzz_1e21_V_per_m2": 5.97, "asymmetry": 0.49, "Vzz_axis": "towards a neighbouring Ti", "isotope": "35Cl", "quadrupole_coupling_size_MHz": 11.8, "highest_NQR_line_MHz": 6.13}}}, "ground_state": {"method": "r²SCAN+U+rVV10", "program": "dft", "energy_above_hull_meV_per_atom": 54, "magnetic_order": "ferromagnetic", "kind_of_order_is_decided_in_this_method": false}, "notes_on_the_results": {"notes": ["By Löwdin's projections, Cl1's p orbital along the axis of Vzz holds 1.92 electrons, and the two across it 1.75 each on average; Cl2's p orbital along the axis of Vzz holds 1.94 electrons, and the two across it 1.76 each on average; Cl3's p orbital along the axis of Vzz holds 1.75 electrons, and the two across it 1.85 each on average. These counts move charge from anions to cations, so they compare only between sites with like neighbours, and to about 0.03 electron. In our tests an imbalance of under 0.2 electron followed the gradient poorly.", "The remaining notes are on the crystal's structure and ground state.", "The crystal's relaxation moved far from the starting structure.", "The crystal's relaxation began in space group P312 with 9 atoms in the primitive cell, and didn't keep that symmetry.", "The magnetic order is undecided, since the lowest states are too close to rank with confidence.", "The gap depends on the order: in r²SCAN+U+rVV10 and on the same k-points, another state, with opposed spins and no net moment, has a gap that is 0.13 eV wider.", "The electrons with a U may settle in several states, and this is the lowest that a search found in this cell."]}, "run_times": {"this_property": ["r²SCAN+U+rVV10 single point with electric field gradients (9 atoms, 192 k-points, spin-polarised): 29 s on 16 vCPUs (Intel Xeon).", "r²SCAN+U+rVV10 single point (9 atoms, 192 k-points, spin-polarised): 33 s on 16 vCPUs (Intel Xeon).", "Together these used 17 vCPU-minutes."]}}